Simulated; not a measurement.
{"formula": "CuV2S4", "space_group": "Fd-3m", "property": "core-level shift in X-ray photoemission", "of": {"line": "Cu 2p", "reference": "copper, in space group 225"}, "method": {"name": "r²SCAN without spin–orbit coupling, with a core electron lifted to the Fermi level on one atom in a supercell of 56 atoms, and the valence electrons relaxed (ΔSCF). Our own script subtracts the reference crystal's result", "program": "VASP 6.6.1", "known_error": "Our only tests on magnets were ten lines of Fe, Co, Ni, NiO, Co₃Sn₂S₂, CuBi₂O₄ and VN (to which r²SCAN gives moments), of which divalent Cu's lay 1.5 eV below the measured one, and the others from 0.7 below to 0.4 above, while in ionic oxides without moments most lines were about 1 eV too high."}, "notes": ["A positive shift is a higher binding energy than the reference's. The initial-state part is from the level's depth in the ground state, and the screening part is positive where the hole is screened less well than in the reference. Satellites, vibrations and surfaces are left out.", "The level's depth is from the crystal's own cell, and the screening part from two runs of the supercell with the same settings, with the hole and without. There the hole's atom is a species of its own, and the others may have softer PAW files.", "The reference was calculated at its measured structure.", "The remaining notes are on the crystal's structure and ground state.", "A real form can lie above another if it is made at high pressure or temperature. DFT can also misrank two forms, as r²SCAN puts rutile above anatase, and hcp Co above bcc.", "Without a U, r²SCAN can turn an insulating sulfide or selenide with moments into a metal, as r²SCAN did GaV₄S₈ in our tests, though most such metals had no gap in HSE06 either.", "r²SCAN can give a metal moments that are too large, or that the real one lacks, and can choose the wrong order."], "caution": "The crystal's structure or ground state is in some doubt; see the notes after the results.", "values": {"binding_energy_from_the_fermi_level_eV": 932.11, "binding_energy_shift_eV": -0.59, "initial_state_part_eV": -0.52, "screening_part_eV": -0.06, "counted_from": "the Fermi level", "reference_counted_from": "the Fermi level"}, "structure": {"origin_choice": 2, "cell": {"a": 9.857}, "sites": [["Cu", "8a", 0.125, 0.125, 0.125], ["V", "16d", 0.5, 0.5, 0.5], ["S", "32e", 0.2557, 0.2557, 0.2557]], "relaxed_in": "r²SCAN", "starting_structure": "a calculated one from the Materials Project"}, "ground_state": {"method": "r²SCAN", "program": "our DFT code", "energy_above_hull_meV_per_atom": 20, "magnetic_order": "ferromagnetic"}, "notes_on_the_results": {"notes": ["The spins were started in the crystal's ferromagnetic order. The reference, copper, is calculated with no moments allowed, so any shift includes what the moments themselves do.", "The remaining notes are on the crystal's structure and ground state.", "Another structure of this formula, one from the Materials Project in space group F-43m, lies 7 meV per atom below the crystal.", "The V ions lie on a symmetry axis and, by a rough count from the net moment, may have their d level partly filled, and no run started from a Jahn–Teller distortion that alternates from ion to ion. So r²SCAN could have missed a gap that needs such a distortion, or an order of the orbitals or charges."]}, "run_times": {"this_property": ["VASP, r²SCAN ground state with its core levels, 2 runs: 18 s (1 atom, 26×26×26 k-mesh) and 12 min (14 atoms, 7×7×7 k-mesh, spin-polarised) on 16 vCPUs (AMD EPYC).", "VASP, r²SCAN ΔSCF core-level binding energy from a ground state and a core-hole run, 2 runs: 3.9 min (27 atoms, 4×4×4 k-mesh) and 22 min (56 atoms, 32 k-points, spin-polarised) on 16 vCPUs (AMD EPYC).", "Together these used 10 vCPU-hours.", "Its runs, timed or not, include those on its reference."]}}